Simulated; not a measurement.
{"material": "amorphous Si₇₅P₂₅ oxide", "nominal_atomic_percent": {"O": 68.0, "P": 8.0, "Si": 24.0}, "how_its_cells_were_made": "The learned potential PET-MAD-S 1.6 cooled 6 melts of about 100 atoms (starting temperature 4100 to 4500 K) at 91 to 99 K/ps, with its pressure corrected to DFT's, to 45% of their starting temperature, and then to 300 K in a few ps. VASP, in r²SCAN+rVV10 without spin, then relaxed each glass's atoms and volume at 0 K. Springs kept the hot anions from pairing. So fast a quench leaves more disorder than a real glass has, and the composition may really crystallise or unmix.", "cell": "Number 2 of 6. One cell's values scatter about the glass's.", "atoms_in_the_cell": {"O": 68, "P": 8, "Si": 24}, "structure": {"method": "A learned potential's quench, last relaxed in r²SCAN+rVV10 by our DFT code.", "cubic_cell_side_angstrom": 11.433, "positions_angstrom": {"O": [[5.33, 0.47, 8.39], [2.76, 1.29, 4.35], [6.58, 5.19, 6.72], [11.13, 8.99, 11.0], [5.0, 9.37, 4.56], [6.72, 0.33, 10.85], [10.68, 1.47, 7.71], [10.72, 7.85, 6.8], [0.64, 10.5, 3.99], [4.27, 10.96, 10.62], [11.02, 3.62, 8.85], [3.85, 6.65, 6.88], [5.42, 0.72, 5.68], [9.56, 10.65, 6.77], [11.02, 3.51, 6.35], [0.64, 7.99, 4.56], [11.0, 6.28, 8.97], [0.33, 1.27, 4.89], [3.84, 6.31, 11.1], [1.27, 3.01, 0.64], [2.04, 1.82, 6.72], [1.28, 5.01, 7.4], [2.07, 0.96, 10.76], [2.13, 9.81, 0.15], [1.49, 3.43, 4.84], [2.18, 10.46, 9.05], [7.29, 7.96, 2.93], [2.75, 9.05, 3.48], [1.58, 4.99, 10.07], [3.76, 2.61, 0.18], [8.82, 3.17, 7.59], [10.51, 10.79, 9.2], [11.26, 0.87, 2.36], [7.88, 0.87, 5.87], [7.95, 9.8, 4.78], [4.06, 7.02, 4.25], [5.93, 9.87, 6.95], [6.15, 2.39, 1.37], [8.86, 10.2, 11.17], [4.89, 0.51, 2.76], [7.24, 7.38, 5.55], [4.02, 2.97, 2.75], [5.96, 5.2, 10.21], [0.58, 8.77, 2.01], [2.33, 7.18, 9.11], [8.82, 6.32, 7.52], [2.07, 5.66, 5.18], [4.58, 4.66, 5.36], [7.51, 0.15, 1.82], [6.86, 1.72, 3.82], [9.52, 7.72, 4.38], [6.34, 2.94, 5.94], [3.42, 10.94, 6.76], [0.67, 10.82, 7.01], [4.72, 8.3, 2.28], [6.38, 9.73, 9.48], [2.19, 8.72, 7.04], [6.84, 4.72, 4.17], [11.04, 5.69, 5.26], [6.62, 9.43, 0.83], [9.44, 8.41, 9.11], [1.52, 7.21, 0.17], [9.79, 0.06, 4.23], [6.63, 7.48, 8.06], [6.11, 6.92, 0.64], [5.04, 4.8, 1.15], [2.57, 1.04, 1.72], [4.32, 8.59, 8.55]], "P": [[6.64, 1.56, 5.32], [4.18, 8.49, 3.74], [11.24, 0.36, 3.71], [1.69, 1.99, 5.32], [2.29, 2.0, 0.47], [10.27, 3.0, 7.59], [5.3, 5.78, 11.37], [6.14, 4.48, 5.41]], "Si": [[0.99, 8.7, 0.46], [10.82, 7.27, 5.27], [8.81, 10.98, 5.41], [2.32, 6.37, 10.5], [0.8, 4.69, 5.83], [4.76, 3.24, 1.32], [4.98, 11.18, 6.96], [10.73, 11.32, 7.7], [5.87, 8.86, 8.22], [5.65, 11.15, 9.81], [6.35, 1.13, 2.35], [2.11, 10.29, 7.45], [0.53, 4.96, 8.82], [1.13, 9.04, 3.48], [9.94, 9.59, 10.12], [3.54, 1.43, 2.96], [2.67, 10.88, 10.51], [3.57, 5.98, 5.43], [7.36, 6.6, 6.95], [7.98, 8.2, 4.38], [6.24, 8.15, 1.71], [3.15, 7.72, 7.86], [7.49, 10.72, 0.41], [10.02, 7.23, 8.13]]}}, "density": {"method": "The volume that VASP's r²SCAN+rVV10 gave after the learned potential's quench.", "known_error": "It was 4% from the measured density (root mean square) in 45 oxide glasses and dense films.", "g_per_cm3": 2.23}, "thermal_conductivity": {"method": "Calculated by the harmonic theory of Allen and Feldman, in r²SCAN+rVV10 without spin, by our plane-wave PAW DFT code. That relaxed the cell's atoms again at its volume, to 0.003 eV/Å, and found its force constants by perturbation theory, at 500 eV and Γ. They were interpolated to 4×4×4 wavevectors, with the long-ranged forces of the Born charges. A mode's diffusivity sums its couplings to the others by the heat flux, and we gave that sum's delta function a Gaussian's standard deviation of 1.5 meV, which is four spacings of the lower half of the modes. The modes have Bose–Einstein statistics, and the structure is frozen at every temperature. Anharmonicity, the long free paths of sound waves, any electrons' heat and a film's interfaces are left out.", "known_error": "It usually reads low, and it failed its check on films. For about 55 bulk oxide glasses at room temperature, it gave a median 0.8 of the measured value, and 0.65 to 1.1 for eight in ten. About a quarter of those were measured as diffusivities, which we multiplied by our own heat capacities. For 19 oxide and nitride films the median was 0.8 too, but that range was 0.5 to 1.6, and it predicted the changes between one laboratory's films no better than assuming none. In–Zn and In–Ga–Zn oxides read 0.45 to 0.75, and no oxide of Hf or Zr could be checked. Other temperatures are nearly unchecked, and the cold values can be much lower still, as Si₃N₄'s was at 100 K.", "cautions": ["Some of these results are doubtful; see the notes after them."], "at_300_k_w_per_m_k": 0.794, "along_x_y_and_z_at_300_k_w_per_m_k": [0.768, 0.885, 0.729], "by_temperature_w_per_m_k": {"100 K": 0.396, "150 K": 0.546, "200 K": 0.654, "250 K": 0.733, "300 K": 0.794, "400 K": 0.879, "500 K": 0.933, "600 K": 0.969}, "notes_on_the_results": {"cautions": ["In this cell, some interpolated modes away from Γ are imaginary, and are left out."]}}, "dielectric_response": {"method": "Perturbation theory in r²SCAN+rVV10 by our DFT code, on a shifted 2×2×2 mesh, with the ions' part from the harmonic modes at Γ. One soft mode can dominate that part in a cell.", "known_error": "These weren't themselves checked against measurements. In 356 oxide cells both constants were a median 2% above those of a method in VASP, whose static constant erred by about 25% against measured oxides. That one was 1.6 to 1.8 times too high for five of nine films with much La or Zr, and only 0.4 to 0.6 of the four highest measured constants, those of Nb₂O₅, SrTa₂O₆, LaLuO₃ and a bismuth borate.", "electronic_dielectric_constant": 2.14, "static_dielectric_constant": 3.98, "mean_born_charges_e": {"O": -1.56, "P": 3.45, "Si": 3.26}}, "run_times": ["r²SCAN+rVV10 relaxation, perturbation theory with a field and Allen–Feldman sums in our DFT code (100 atoms): 759 s on 16 vCPUs (AMD EPYC)."]}